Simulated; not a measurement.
{"pair": "Ge–Ir", "atomic_numbers": [32, 77], "series": ["Short-range repulsion between Ge and another atom", "Short-range repulsion between Ir and another atom"], "about": "The energy of two neutral atoms as they're pushed together, over that of the separate atoms in the same method. It sets how an ion scatters and slows in plasma etching, sputtering and implantation. Each value is that of the lowest electronic state found with the nuclei at rest. A real collision can be too fast to stay in that state, and can eject electrons, and in a solid the neighbours change the last few eV.", "method": "All-electron calculations in PySCF, spin-unrestricted, with scalar relativity (spin-free X2C), Gaussian nuclei, density fitting and no spin–orbit coupling. The basis is Dyall's uncontracted all-electron triple-zeta one, to which we added even-tempered diffuse functions, and d and f functions in its gaps. It has no counterpoise correction. Of the functionals, r²SCAN is the main one, and only ωB97M-V has a term for dispersion.", "search": "At each distance r²SCAN searched the spins and the numbers of filled σ, π, δ and φ orbitals, in the like double-zeta basis, with real orbitals and the symmetry C2v. It moved one electron at a time, tried the neighbouring distances' configurations and orbitals, and tried opposite spins on the two atoms. The other methods ranked up to twelve of its configurations within 2 eV of its lowest, in that basis. Its own lowest few and each of theirs were then run in the triple-zeta basis, where each method gives its lowest. They all start from r²SCAN's orbitals, so they can miss a state that it puts higher or lacks, as where Hartree–Fock would part the two spins further, or slide into another of the same symmetry. No solution's stability was tested, so one may be a saddle point, and too high. For each free atom, up to eight within 2 eV were run in every method. A d-block atom was also run from every high-spin filling of its s and d orbitals, and of their hybrids. Under about 100 eV, Hartree–Fock then made a like search of its own for the pair, and gives the lower of its two results. MP2 and CCSD(T) weren't run on that search's states.", "correlated_methods": "CCSD(T) is unrestricted MP2 in the triple-zeta basis, plus the difference between CCSD(T) and MP2 in the double-zeta one, without its highest empty orbitals. For the pair it's the lowest over the configurations that are lowest in r²SCAN, ωB97M-V or MP2. A run with an amplitude over 0.6 has broken down, and isn't counted, for the pair or for an atom. CCSD(T) also needs the same Hartree–Fock determinant in both bases. So under 100 eV it isn't given where a jump in the difference between their MP2 correlation energies suggests otherwise, as at about 0.2% of points. MP2 and CCSD(T) correlate the outer 23 of the 109 electrons, and are given only at distances where a gap still lies between those and the rest. In MP2 tests of four heavy pairs that freeze shallow shells, that raised the repulsion by up to 4% at 20 to 110 eV, and by up to 16% at a few eV.", "formulas": "ZBL, Kr–C and Molière aren't calculations of this pair. They're the general screened Coulomb formulas that simulators of sputtering and implantation use, with the last two on Firsov's screening length, as in SDTrimSP's manual (Mutzke et al., report IPP 2019-02).", "numerical_checks": "A sample of 89 pairs was searched again, about twice as widely. Atoms with open d shells are the hardest to search, and there is one such atom in 39 of those pairs, and two in 14. Of the sample's 1845 distances, the second search was over 0.05 eV lower at 5 (at worst by 0.08 eV, for Mg–La at 2.2 Å, or 4% of its energy of 2.11 eV), and the first at 4 (at worst by 0.12 eV, for Br–Zr at 2 Å, or 7.1% of its energy of -1.67 eV). At 24 test geometries of 12 pairs, a much finer grid, exact integrals on the same density, and dropping fewer nearly dependent functions each moved r²SCAN's repulsion by at most 0.004 eV, and at most 0.7%.", "lab_check": "This sort of pair hasn't been checked against measurements, which we have only for pairs of noble gases. Pairs of noble gases missed our check against 26 curves of 14 pairs, which were fitted to the scattering of fast beams between 1954 and 1974, and mostly come from one review (Leonas, Sov. Phys. Usp. 15, 266 (1973)). At the middles of those curves, from 0.4 to 78 eV, r²SCAN's closest approach is off by a mean 5.4% (the mark was 5%, the signed mean is +3.7% and the worst 13%), CCSD(T)'s by 5.4% and the ZBL formula's by 9.7%. In its changes between pairs, of a mean 0.61 Å, r²SCAN is off by 21% (the mark was a third), with the right sign in 219 of the 222 over 0.1 Å.", "doubts": ["All the methods lack spin–orbit coupling, which is strong in Ir. In rough tests of six pairs with W, Pt, Pb or Bi (smeared r²SCAN without spin, in the double-zeta basis), it raised the repulsion by 8 to 48% at 2 to 5 eV, and moved it by up to 5% near 35 eV, and by at most 0.6% over 200 eV. So the last few eV are probably too low, and the free atom's spin needn't be the real one's."], "free_atoms_in_r²SCAN": {"Ge": {"spin": 2, "highest_filled_level_eV": -4.69}, "Ir": {"spin": 3, "highest_filled_level_eV": -5.71}}, "energies_eV": [{"distance_Å": 0.35, "r²SCAN": 8489.5, "LDA": 8470.6, "PBE0": 8484.3, "ωB97M-V": 8488.8, "Hartree–Fock": 8490.6, "ZBL": 9392.1, "Kr–C": 8522.1, "Molière": 9672.5}, {"distance_Å": 0.4, "r²SCAN": 5791.3, "LDA": 5776.5, "PBE0": 5787.8, "ωB97M-V": 5791.5, "Hartree–Fock": 5793.5, "ZBL": 6473.8, "Kr–C": 5824.3, "Molière": 6914.2}, {"distance_Å": 0.45, "r²SCAN": 4082.3, "LDA": 4070.1, "PBE0": 4079.9, "ωB97M-V": 4083.1, "Hartree–Fock": 4085.7, "ZBL": 4588.5, "Kr–C": 4087.9, "Molière": 5047.7}, {"distance_Å": 0.5, "r²SCAN": 2929.0, "LDA": 2918.2, "PBE0": 2927.3, "ωB97M-V": 2929.9, "Hartree–Fock": 2934.2, "ZBL": 3326.5, "Kr–C": 2933.1, "Molière": 3742.5}, {"distance_Å": 0.6, "r²SCAN": 1530.3, "LDA": 1522.9, "PBE0": 1529.4, "ωB97M-V": 1531.2, "Hartree–Fock": 1533.2, "ZBL": 1842.6, "Kr–C": 1591.4, "Molière": 2126.1}, {"distance_Å": 0.7, "r²SCAN": 843.5, "LDA": 838.0, "PBE0": 843.2, "ωB97M-V": 844.4, "Hartree–Fock": 846.2, "ZBL": 1075.9, "Kr–C": 910.6, "Molière": 1245.3}, {"distance_Å": 0.8, "r²SCAN": 493.9, "LDA": 489.4, "PBE0": 494.0, "ωB97M-V": 494.8, "Hartree–Fock": 497.5, "ZBL": 653.3, "Kr–C": 541.3, "Molière": 745.2}, {"distance_Å": 0.9, "r²SCAN": 300.7, "LDA": 296.6, "PBE0": 301.0, "ωB97M-V": 301.5, "Hartree–Fock": 305.0, "MP2": 303.3, "CCSD(T)": 304.1, "ZBL": 409.2, "Kr–C": 330.9, "Molière": 453.1}, {"distance_Å": 1.0, "r²SCAN": 186.4, "LDA": 182.8, "PBE0": 186.9, "ωB97M-V": 187.3, "Hartree–Fock": 191.3, "MP2": 188.3, "CCSD(T)": 189.3, "ZBL": 263.1, "Kr–C": 206.4, "Molière": 279.0}, {"distance_Å": 1.1, "r²SCAN": 116.1, "LDA": 112.8, "PBE0": 116.6, "ωB97M-V": 117.1, "Hartree–Fock": 121.7, "MP2": 116.9, "CCSD(T)": 118.1, "ZBL": 173.0, "Kr–C": 130.8, "Molière": 173.5}, {"distance_Å": 1.2, "r²SCAN": 71.21, "LDA": 68.36, "PBE0": 71.76, "ωB97M-V": 72.24, "Hartree–Fock": 76.62, "MP2": 71.26, "CCSD(T)": 72.64, "ZBL": 116.1, "Kr–C": 83.83, "Molière": 108.8}, {"distance_Å": 1.3, "r²SCAN": 42.98, "LDA": 40.41, "PBE0": 43.45, "ωB97M-V": 43.86, "Hartree–Fock": 48.02, "MP2": 42.6, "CCSD(T)": 43.92, "ZBL": 79.38, "Kr–C": 54.22, "Molière": 68.73}, {"distance_Å": 1.4, "r²SCAN": 25.02, "LDA": 22.64, "PBE0": 25.4, "ωB97M-V": 25.74, "Hartree–Fock": 29.76, "MP2": 24.35, "CCSD(T)": 25.66, "ZBL": 55.19, "Kr–C": 35.33, "Molière": 43.66}, {"distance_Å": 1.5, "r²SCAN": 13.54, "LDA": 11.29, "PBE0": 13.86, "ωB97M-V": 14.16, "Hartree–Fock": 18.14, "MP2": 12.69, "CCSD(T)": 14.0, "ZBL": 38.95, "Kr–C": 23.16, "Molière": 27.88}, {"distance_Å": 1.6, "r²SCAN": 6.223, "LDA": 4.068, "PBE0": 6.514, "ωB97M-V": 6.8, "Hartree–Fock": 10.78, "MP2": 5.275, "CCSD(T)": 6.582, "ZBL": 27.88, "Kr–C": 15.26, "Molière": 17.88}, {"distance_Å": 1.8, "r²SCAN": -1.493, "LDA": -3.24, "PBE0": -1.099, "ωB97M-V": -0.776, "Hartree–Fock": 2.797, "MP2": -1.857, "CCSD(T)": -1.133, "ZBL": 14.8, "Kr–C": 6.706, "Molière": 7.44}, {"distance_Å": 2.0, "r²SCAN": -4.254, "LDA": -5.875, "PBE0": -3.86, "ωB97M-V": -3.518, "Hartree–Fock": -0.181, "MP2": -4.629, "CCSD(T)": -3.861, "ZBL": 8.17, "Kr–C": 2.985, "Molière": 3.134}], "closest_approach": {"about": "The turning point of a head-on collision with that energy in the centre-of-mass frame, by interpolating each method's energies.", "values": [{"energy_eV": 1, "distance_Å": {"r²SCAN": 1.711, "LDA": 1.662, "PBE0": 1.722, "ωB97M-V": 1.731, "Hartree–Fock": 1.877, "MP2": 1.696, "CCSD(T)": 1.721, "ZBL": 2.783, "Kr–C": 2.274, "Molière": 2.268}, "formulas'_errors_in_%_of_r²SCAN's_distance": {"ZBL": 62.6, "Kr–C": 32.9, "Molière": 32.5}, "of_the_methods_but_Hartree–Fock": {"spread_in_%_of_r²SCAN's_distance": 4.0, "against_ZBL": "all stop the atoms closer together"}}, {"energy_eV": 3, "distance_Å": {"r²SCAN": 1.662, "LDA": 1.62, "PBE0": 1.67, "ωB97M-V": 1.676, "Hartree–Fock": 1.793, "MP2": 1.646, "CCSD(T)": 1.67, "ZBL": 2.361, "Kr–C": 1.999, "Molière": 2.01}, "formulas'_errors_in_%_of_r²SCAN's_distance": {"ZBL": 42.0, "Kr–C": 20.3, "Molière": 20.9}, "of_the_methods_but_Hartree–Fock": {"spread_in_%_of_r²SCAN's_distance": 3.4, "against_ZBL": "all stop the atoms closer together"}}, {"energy_eV": 10, "distance_Å": {"r²SCAN": 1.543, "LDA": 1.515, "PBE0": 1.547, "ωB97M-V": 1.551, "Hartree–Fock": 1.613, "MP2": 1.531, "CCSD(T)": 1.548, "ZBL": 1.931, "Kr–C": 1.702, "Molière": 1.732}, "formulas'_errors_in_%_of_r²SCAN's_distance": {"ZBL": 25.1, "Kr–C": 10.3, "Molière": 12.3}, "of_the_methods_but_Hartree–Fock": {"spread_in_%_of_r²SCAN's_distance": 2.3, "against_ZBL": "all stop the atoms closer together"}}, {"energy_eV": 30, "distance_Å": {"r²SCAN": 1.367, "LDA": 1.353, "PBE0": 1.37, "ωB97M-V": 1.372, "Hartree–Fock": 1.398, "MP2": 1.364, "CCSD(T)": 1.372, "ZBL": 1.578, "Kr–C": 1.439, "Molière": 1.484}, "formulas'_errors_in_%_of_r²SCAN's_distance": {"ZBL": 15.4, "Kr–C": 5.2, "Molière": 8.5}, "of_the_methods_but_Hartree–Fock": {"spread_in_%_of_r²SCAN's_distance": 1.4, "against_ZBL": "all stop the atoms closer together"}}, {"energy_eV": 100, "distance_Å": {"r²SCAN": 1.131, "LDA": 1.124, "PBE0": 1.132, "ωB97M-V": 1.133, "Hartree–Fock": 1.143, "MP2": 1.132, "CCSD(T)": 1.135, "ZBL": 1.239, "Kr–C": 1.16, "Molière": 1.218}, "formulas'_errors_in_%_of_r²SCAN's_distance": {"ZBL": 9.5, "Kr–C": 2.6, "Molière": 7.7}, "of_the_methods_but_Hartree–Fock": {"spread_in_%_of_r²SCAN's_distance": 0.9, "against_ZBL": "all stop the atoms closer together"}}, {"energy_eV": 300, "distance_Å": {"r²SCAN": 0.9, "LDA": 0.898, "PBE0": 0.901, "ωB97M-V": 0.901, "Hartree–Fock": 0.904, "MP2": 0.902, "CCSD(T)": 0.903, "ZBL": 0.97, "Kr–C": 0.92, "Molière": 0.985}, "formulas'_errors_in_%_of_r²SCAN's_distance": {"ZBL": 7.7, "Kr–C": 2.2, "Molière": 9.4}, "of_the_methods_but_Hartree–Fock": {"spread_in_%_of_r²SCAN's_distance": 0.6, "against_ZBL": "all stop the atoms closer together"}}, {"energy_eV": 1000, "distance_Å": {"r²SCAN": 0.67, "LDA": 0.669, "PBE0": 0.67, "ωB97M-V": 0.67, "Hartree–Fock": 0.671, "ZBL": 0.714, "Kr–C": 0.683, "Molière": 0.742}, "formulas'_errors_in_%_of_r²SCAN's_distance": {"ZBL": 6.5, "Kr–C": 1.8, "Molière": 10.7}, "of_the_methods_but_Hartree–Fock": {"spread_in_%_of_r²SCAN's_distance": 0.2, "against_ZBL": "all stop the atoms closer together"}}, {"energy_eV": 3000, "distance_Å": {"r²SCAN": 0.4964, "LDA": 0.4958, "PBE0": 0.4963, "ωB97M-V": 0.4964, "Hartree–Fock": 0.4967, "ZBL": 0.517, "Kr–C": 0.4965, "Molière": 0.538}, "formulas'_errors_in_%_of_r²SCAN's_distance": {"ZBL": 4.1, "Kr–C": 0.0, "Molière": 8.4}, "of_the_methods_but_Hartree–Fock": {"spread_in_%_of_r²SCAN's_distance": 0.1, "against_ZBL": "all stop the atoms closer together"}}]}, "momentum_transfer_cross_section": {"about": "The classical scattering integral of 1 − cos θ over the impact area, at that energy in the centre-of-mass frame, by our own quadrature. A calculated curve counts only where it's positive, so the pair's attraction is left out. The nuclear stopping is the energy that the moving atom loses to one at rest, integrated over the impact area, and so is that area times half its loss in a head-on collision. It's for the elements' mean masses, and leaves out electronic stopping.", "values": [{"energy_eV": 100, "area_Å²": {"r²SCAN": 4.58, "LDA": 4.52, "PBE0": 4.59, "ωB97M-V": 4.6, "Hartree–Fock": 4.68, "MP2": 4.58, "CCSD(T)": 4.61, "ZBL": 5.56, "Kr–C": 4.81, "Molière": 5.24}, "formulas'_errors_in_%_of_r²SCAN's_area": {"ZBL": 21.4, "Kr–C": 5.1, "Molière": 14.4}, "nuclear_stopping": {"Ge on Ir": {"energy_in_the_laboratory_eV": 138, "eV_Å²": {"r²SCAN": 251.0, "ZBL": 305.0}}, "Ir on Ge": {"energy_in_the_laboratory_eV": 365, "eV_Å²": {"r²SCAN": 665.0, "ZBL": 808.0}}}}, {"energy_eV": 300, "area_Å²": {"r²SCAN": 3.01, "LDA": 2.99, "PBE0": 3.01, "ωB97M-V": 3.01, "Hartree–Fock": 3.03, "MP2": 3.02, "CCSD(T)": 3.03, "ZBL": 3.48, "Kr–C": 3.11, "Molière": 3.52}, "formulas'_errors_in_%_of_r²SCAN's_area": {"ZBL": 15.6, "Kr–C": 3.6, "Molière": 16.9}, "nuclear_stopping": {"Ge on Ir": {"energy_in_the_laboratory_eV": 413, "eV_Å²": {"r²SCAN": 495.0, "ZBL": 572.0}}, "Ir on Ge": {"energy_in_the_laboratory_eV": 1094, "eV_Å²": {"r²SCAN": 1310.0, "ZBL": 1510.0}}}}, {"energy_eV": 1000, "area_Å²": {"r²SCAN": 1.71, "LDA": 1.7, "PBE0": 1.71, "ωB97M-V": 1.71, "Hartree–Fock": 1.71, "ZBL": 1.95, "Kr–C": 1.78, "Molière": 2.08}, "formulas'_errors_in_%_of_r²SCAN's_area": {"ZBL": 14.0, "Kr–C": 4.0, "Molière": 21.8}, "nuclear_stopping": {"Ge on Ir": {"energy_in_the_laboratory_eV": 1378, "eV_Å²": {"r²SCAN": 937.0, "ZBL": 1070.0}}, "Ir on Ge": {"energy_in_the_laboratory_eV": 3647, "eV_Å²": {"r²SCAN": 2480.0, "ZBL": 2830.0}}}}, {"energy_eV": 3000, "area_Å²": {"r²SCAN": 0.96, "LDA": 0.958, "PBE0": 0.959, "ωB97M-V": 0.96, "Hartree–Fock": 0.96, "ZBL": 1.06, "Kr–C": 0.975, "Molière": 1.16}, "formulas'_errors_in_%_of_r²SCAN's_area": {"ZBL": 10.4, "Kr–C": 1.6, "Molière": 20.5}, "nuclear_stopping": {"Ge on Ir": {"energy_in_the_laboratory_eV": 4134, "eV_Å²": {"r²SCAN": 1580.0, "ZBL": 1740.0}}, "Ir on Ge": {"energy_in_the_laboratory_eV": 10940, "eV_Å²": {"r²SCAN": 4180.0, "ZBL": 4610.0}}}}]}, "electronic_states": {"about": "In r²SCAN. The screening is the energy as a share of the bare nuclei's repulsion. The spin is the excess of electrons with one spin over those with the other, or 2S. Where S² is well over S(S + 1), the determinant mixes several spin states, and its spin needn't be the true ground state's. Other methods' spins are given where their lowest configuration's differs. A dipole is positive if the second atom's end is. The next configuration's energy is over the lowest's, and is given only where one that was run lies within 1 eV. It has to differ in its numbers of σ, π, δ or φ electrons, or of doubly filled orbitals.", "values": [{"distance_Å": 0.35, "screening": 0.0837, "electrons": "39 σ, 46 π, 20 δ, 4 φ", "spin": 3, "S²": 3.75, "highest_filled_level_eV": -3.45, "dipole_D": -1.54, "spin_in_other_methods": {"LDA": 1}, "next_configuration_eV": 0.35, "starts_tried": 17}, {"distance_Å": 0.4, "screening": 0.0653, "electrons": "39 σ, 46 π, 20 δ, 4 φ", "spin": 3, "S²": 3.75, "highest_filled_level_eV": -3.8, "dipole_D": -1.22, "starts_tried": 14}, {"distance_Å": 0.45, "screening": 0.0518, "electrons": "39 σ, 46 π, 20 δ, 4 φ", "spin": 3, "S²": 3.75, "highest_filled_level_eV": -3.91, "dipole_D": -2.65, "next_configuration_eV": 0.7, "starts_tried": 12}, {"distance_Å": 0.5, "screening": 0.0413, "electrons": "40 σ, 45 π, 20 δ, 4 φ", "spin": 1, "S²": 0.76, "highest_filled_level_eV": -3.32, "dipole_D": -3.4, "next_configuration_eV": 0.94, "starts_tried": 10}, {"distance_Å": 0.6, "screening": 0.0259, "electrons": "40 σ, 45 π, 20 δ, 4 φ", "spin": 1, "S²": 0.76, "highest_filled_level_eV": -3.0, "dipole_D": -3.06, "starts_tried": 8}, {"distance_Å": 0.7, "screening": 0.0166, "electrons": "40 σ, 45 π, 20 δ, 4 φ", "spin": 1, "S²": 0.76, "highest_filled_level_eV": -3.28, "dipole_D": -2.45, "starts_tried": 9}, {"distance_Å": 0.8, "screening": 0.0111, "electrons": "40 σ, 45 π, 20 δ, 4 φ", "spin": 1, "S²": 0.76, "highest_filled_level_eV": -3.63, "dipole_D": -1.96, "starts_tried": 10}, {"distance_Å": 0.9, "screening": 0.00763, "electrons": "40 σ, 45 π, 20 δ, 4 φ", "spin": 1, "S²": 0.76, "highest_filled_level_eV": -3.89, "dipole_D": -1.46, "spin_in_other_methods": {"Hartree–Fock": 3}, "starts_tried": 10}, {"distance_Å": 1.0, "screening": 0.00525, "electrons": "40 σ, 45 π, 20 δ, 4 φ", "spin": 1, "S²": 0.75, "highest_filled_level_eV": -3.9, "dipole_D": -0.89, "spin_in_other_methods": {"Hartree–Fock": 3}, "starts_tried": 11}, {"distance_Å": 1.1, "screening": 0.0036, "electrons": "41 σ, 44 π, 20 δ, 4 φ", "spin": 1, "S²": 0.75, "highest_filled_level_eV": -3.66, "dipole_D": -2.17, "next_configuration_eV": 0.43, "starts_tried": 8}, {"distance_Å": 1.2, "screening": 0.00241, "electrons": "41 σ, 44 π, 20 δ, 4 φ", "spin": 1, "S²": 0.75, "highest_filled_level_eV": -4.53, "dipole_D": -1.66, "starts_tried": 19}, {"distance_Å": 1.3, "screening": 0.00157, "electrons": "41 σ, 44 π, 20 δ, 4 φ", "spin": 1, "S²": 0.76, "highest_filled_level_eV": -4.84, "dipole_D": -1.34, "starts_tried": 28}, {"distance_Å": 1.4, "screening": 0.000987, "electrons": "41 σ, 44 π, 20 δ, 4 φ", "spin": 1, "S²": 0.76, "highest_filled_level_eV": -4.99, "dipole_D": -0.97, "starts_tried": 27}, {"distance_Å": 1.5, "screening": 0.000573, "electrons": "41 σ, 44 π, 20 δ, 4 φ", "spin": 1, "S²": 0.76, "highest_filled_level_eV": -4.96, "dipole_D": -0.55, "next_configuration_eV": 0.8, "starts_tried": 27}, {"distance_Å": 1.6, "screening": 0.000281, "electrons": "41 σ, 44 π, 20 δ, 4 φ", "spin": 1, "S²": 0.76, "highest_filled_level_eV": -4.72, "dipole_D": -0.15, "next_configuration_eV": 0.29, "starts_tried": 35}, {"distance_Å": 1.8, "screening": -7.58e-05, "electrons": "42 σ, 44 π, 19 δ, 4 φ", "spin": 1, "S²": 0.76, "highest_filled_level_eV": -5.29, "dipole_D": -0.14, "starts_tried": 34}, {"distance_Å": 2.0, "screening": -0.00024, "electrons": "42 σ, 44 π, 19 δ, 4 φ", "spin": 1, "S²": 0.78, "highest_filled_level_eV": -5.22, "dipole_D": -0.34, "next_configuration_eV": 0.53, "starts_tried": 29}]}, "convergence_with_the_basis": [{"distance_Å": 0.5, "r²SCAN_eV": {"double_zeta": 2961.6, "triple_zeta": 2929.0, "quadruple_zeta": 2923.8}, "triple_over_quadruple_in_%": 0.2}, {"distance_Å": 0.9, "r²SCAN_eV": {"double_zeta": 304.5, "triple_zeta": 300.7, "quadruple_zeta": 298.9}, "triple_over_quadruple_in_%": 0.6}, {"distance_Å": 1.4, "r²SCAN_eV": {"double_zeta": 25.41, "triple_zeta": 25.02, "quadruple_zeta": 24.86}, "triple_over_quadruple_in_%": 0.7}, {"distance_Å": 1.6, "r²SCAN_eV": {"double_zeta": 6.424, "triple_zeta": 6.223, "quadruple_zeta": 6.16}, "triple_over_quadruple_in_%": 1.0}], "against_VASP": {"about": "How close VASP's PAW files can come. These are other runs than those above: r²SCAN without spin and with Fermi smearing of 0.3 eV, for the pair and its atoms, so that both codes treat spin and occupations alike. The values are free energies. VASP had its PBE-made files, a cubic box of 11 Å and the stated cutoff. Its error is against PySCF with all electrons, and includes those of its frozen cores, its overlapping spheres, its cutoff and its box, and that of PySCF's basis. The box's reached 3.5% in tests with Cs, at 3 eV. VASP's error is given as a percentage only where the all-electron repulsion is over 3 eV. A null is a run that didn't converge or finish, as VASP's may not where its spheres overlap far.", "values": [{"distance_Å": 1.1, "all_electrons_eV": 115.2, "VASP_eV": {"Ge and Ir at 400 eV": 55.11, "Ge_d and Ir at 400 eV": 74.09, "Ge_sv_GW and Ir_sv_GW at 900 eV": 147.9}, "error_in_%": {"Ge and Ir at 400 eV": -52.2, "Ge_d and Ir at 400 eV": -35.7, "Ge_sv_GW and Ir_sv_GW at 900 eV": 28.4}}, {"distance_Å": 1.2, "all_electrons_eV": 70.6, "VASP_eV": {"Ge and Ir at 400 eV": 37.78, "Ge_d and Ir at 400 eV": 46.44, "Ge_sv_GW and Ir_sv_GW at 900 eV": 83.96}, "error_in_%": {"Ge and Ir at 400 eV": -46.5, "Ge_d and Ir at 400 eV": -34.2, "Ge_sv_GW and Ir_sv_GW at 900 eV": 18.9}}, {"distance_Å": 1.3, "all_electrons_eV": 42.27, "VASP_eV": {"Ge and Ir at 400 eV": 25.12, "Ge_d and Ir at 400 eV": 28.79, "Ge_sv_GW and Ir_sv_GW at 900 eV": 47.27}, "error_in_%": {"Ge and Ir at 400 eV": -40.6, "Ge_d and Ir at 400 eV": -31.9, "Ge_sv_GW and Ir_sv_GW at 900 eV": 11.9}}, {"distance_Å": 1.4, "all_electrons_eV": 24.2, "VASP_eV": {"Ge and Ir at 400 eV": 15.71, "Ge_d and Ir at 400 eV": 17.17, "Ge_sv_GW and Ir_sv_GW at 900 eV": 25.94}, "error_in_%": {"Ge and Ir at 400 eV": -35.1, "Ge_d and Ir at 400 eV": -29.1, "Ge_sv_GW and Ir_sv_GW at 900 eV": 7.2}}, {"distance_Å": 1.5, "all_electrons_eV": 12.6, "VASP_eV": {"Ge and Ir at 400 eV": 8.65, "Ge_d and Ir at 400 eV": 9.2, "Ge_sv_GW and Ir_sv_GW at 900 eV": 13.2}, "error_in_%": {"Ge and Ir at 400 eV": -31.4, "Ge_d and Ir at 400 eV": -27.0, "Ge_sv_GW and Ir_sv_GW at 900 eV": 4.8}}, {"distance_Å": 1.6, "all_electrons_eV": 5.161, "VASP_eV": {"Ge and Ir at 400 eV": 3.444, "Ge_d and Ir at 400 eV": 3.66, "Ge_sv_GW and Ir_sv_GW at 900 eV": 5.396}, "error_in_%": {"Ge and Ir at 400 eV": -33.3, "Ge_d and Ir at 400 eV": -29.1, "Ge_sv_GW and Ir_sv_GW at 900 eV": 4.5}}, {"distance_Å": 1.8, "all_electrons_eV": -2.458, "VASP_eV": {"Ge and Ir at 400 eV": -2.719, "Ge_d and Ir at 400 eV": -2.622, "Ge_sv_GW and Ir_sv_GW at 900 eV": -2.407}}, {"distance_Å": 2.0, "all_electrons_eV": -5.069, "VASP_eV": {"Ge and Ir at 400 eV": -5.107, "Ge_d and Ir at 400 eV": -5.041, "Ge_sv_GW and Ir_sv_GW at 900 eV": -5.057}}, {"distance_Å": 2.2, "all_electrons_eV": -5.481, "VASP_eV": {"Ge and Ir at 400 eV": -5.494, "Ge_d and Ir at 400 eV": -5.458, "Ge_sv_GW and Ir_sv_GW at 900 eV": -5.481}}, {"distance_Å": 2.4, "all_electrons_eV": -4.982, "VASP_eV": {"Ge and Ir at 400 eV": -4.982, "Ge_d and Ir at 400 eV": -4.968, "Ge_sv_GW and Ir_sv_GW at 900 eV": -4.986}}]}, "run_times": ["a free atom's levels in PySCF, in r²SCAN and then Hartree–Fock, to choose its frozen core, 2 runs (1 atoms): 3 to 10 s each on 16 vCPUs (AMD EPYC).", "all-electron runs of a free atom in PySCF: a search of its configurations in r²SCAN, and then LDA, PBE0, ωB97M-V, Hartree–Fock, MP2 and CCSD(T), 2 runs (1 atoms): 18 to 340 s each on 16 vCPUs (AMD EPYC).", "all-electron runs of the pair at each distance in PySCF: a search of its configurations in r²SCAN, and then LDA, PBE0, ωB97M-V, Hartree–Fock, MP2 and CCSD(T) (2 atoms): 4,297 s on 32 vCPUs (AMD EPYC).", "a search of the pair's configurations, in all-electron Hartree–Fock in PySCF (2 atoms): 2,329 s on 32 vCPUs (Intel Xeon).", "all-electron runs of a free atom in PySCF, from each high-spin filling of its s and d orbitals: r²SCAN, LDA, PBE0, ωB97M-V, Hartree–Fock, MP2 and CCSD(T) (1 atoms): 779 s on 16 vCPUs (AMD EPYC).", "all-electron r²SCAN single points without spin in PySCF, of the pair and its atoms (2 atoms): 239 s on 16 vCPUs (AMD EPYC)."]}